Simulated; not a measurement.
{"formula": "Cr3RhIr2", "space_group": "Imma", "property": "Mössbauer parameters", "of": {"nucleus": "193Ir"}, "method": {"name": "r²SCAN", "program": "dft", "known_error": "These runs use the DFT code's usual PAW data, as the ground state did."}, "notes": ["The hyperfine field rests on the calculated magnetic order, leaves out its orbital and dipolar parts, which can be as large, and isn't given as a value. It has hardly been tested at this nucleus, and may be several times off.", "Spin–orbit coupling is left out, which can move the gradients at and beside Ir. In our tests it moved some heavy elements' by next to nothing, and Bi's in Bi₂Se₃ by over half.", "The gradients are those of the magnetic state, whose order, uneven filling of the orbitals or slight distortion can give a site a gradient or an asymmetry that the structure's symmetry forbids.", "The remaining notes are on the crystal's structure and ground state.", "r²SCAN can give a metal moments that are too large, or that the real one lacks, and can choose the wrong order.", "r²SCAN's large moments on Cr made several metals' volumes over 5% too large in our tests."], "structure": {"cell": {"a": 3.843, "b": 7.376, "c": 11.527}, "sites": [["Cr", "4a", 0, 0, 0], ["Cr", "8h", 0, 0, 0.3336], ["Rh", "4e", 0, 0.25, 0.833], ["Ir", "4e", 0, 0.25, 0.166], ["Ir", "4e", 0, 0.25, 0.501]], "relaxed_in": "r²SCAN", "starting_structure": "a calculated one from the Alexandria database"}, "values": {"sites": {"Ir1": {"isomer_shift_mm_per_s": 1.13, "quadrupole_splitting_mm_per_s": 1.21, "Vzz_1e21_V_per_m2": 7.81, "asymmetry": 0.1, "Vzz_axis": "along b", "contact_hyperfine_field_T": null}, "Ir2": {"isomer_shift_mm_per_s": 1.22, "quadrupole_splitting_mm_per_s": 1.17, "Vzz_1e21_V_per_m2": 7.6, "asymmetry": 0.06, "Vzz_axis": "along b", "contact_hyperfine_field_T": null}}, "mean_isomer_shift_mm_per_s": 1.18}, "ground_state": {"method": "r²SCAN", "program": "dft", "energy_above_hull_meV_per_atom": null, "magnetic_order": "antiferromagnetic"}, "notes_on_the_results": {"notes": ["The parameters are for atoms at rest. Velocities are for the γ ray of 73 keV. The splitting has the sign of eQVzz, for the ground level's tabulated quadrupole moment Q of +751 mb (Stone, IAEA, INDC(NDS)-0833, 2021). A site's number counts its element's sites in the structure's order.", "At Ir1 the calculation gives a contact hyperfine field of size 2.4 T.", "At Ir2 the calculation gives a contact hyperfine field of size 0.5 T.", "By Löwdin's projections in the DFT code, Ir1's d orbitals hold 7.97 electrons, and dxy + dx²−y² − (dxz + dyz)/2 − dz² is −0.07, with z along the axis of Vzz; Ir2's d orbitals hold 7.98 electrons, and dxy + dx²−y² − (dxz + dyz)/2 − dz² is −0.06, with z along the axis of Vzz. These counts move charge from anions to cations, so they compare only between sites with like neighbours, and to about 0.03 electron. A positive imbalance makes Vzz more positive, but uneven p orbitals, which aren't counted, often outweigh it.", "The isomer shift is against Ir metal, from the density at the nucleus by a straight line that is fitted to the measured shifts of 7 sites. So few sites make the known error itself unsure, and five of them are complex ions, which we calculated in salts of our own choice.", "The remaining notes are on the crystal's structure and ground state.", "We don't give the energy above the hull, which is in doubt."]}, "run_times": {"this_property": ["r²SCAN single point with electric field gradients (24 atoms, 576 k-points, spin-polarised): 1.7 min on 16 vCPUs (Intel Xeon).", "r²SCAN single point with electric field gradients on a coarser k-mesh as a check (24 atoms, 270 k-points, spin-polarised): 73 s on 16 vCPUs (Intel Xeon).", "r²SCAN single point (24 atoms, 270 k-points, spin-polarised): 63 s on 16 vCPUs (AMD EPYC).", "Together these used 64 vCPU-minutes."]}}